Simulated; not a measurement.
{"formula": "Gd3AlC", "space_group": "Pm-3m", "property": "Bader charges", "method": {"name": "r²SCAN, with Bader's analysis of the density", "program": "our DFT code", "known_error": "In our tests on over 100 crystals, our DFT code's and VASP's mean charges of an element differed by 0.01 e in the median, and by about 0.3 e at most, in perchlorates, where our DFT code's match a calculation with all the electrons."}, "notes": ["A Bader charge is not an oxidation state: in a salt it's usually smaller, and in an alloy it also counts how the atoms share the space.", "Our own script averages the atoms' charges, and gives any maximum of the density on a bond between two like atoms of a non-metal or metalloid to those atoms.", "Electrons between the atoms, as in an electride, count as an atom's unless the density has a maximum there.", "The remaining notes are on the crystal's structure and ground state.", "r²SCAN can choose the wrong magnetic order in a metal."], "caution": "The crystal's structure or ground state is in some doubt; see the notes after the results.", "values": {"mean_charges_e": {"Gd": 1.39, "Al": -2.02, "C": -2.14}, "mean_basin_volumes_Å3": {"Gd": 20.3, "Al": 42.2, "C": 17.6}}, "structure": {"cell": {"a": 4.944}, "sites": [["Gd", "3c", 0, 0.5, 0.5], ["Al", "1a", 0, 0, 0], ["C", "1b", 0.5, 0.5, 0.5]], "relaxed_in": "r²SCAN", "starting_structure": "a calculated one from the Materials Project"}, "ground_state": {"method": "r²SCAN", "program": "our DFT code", "energy_above_hull_meV_per_atom": 0, "magnetic_order": "antiferromagnetic"}, "notes_on_the_results": {"notes": ["The remaining notes are on the crystal's structure and ground state.", "In its magnetic order, a distortion strains the crystal by up to 0.3% and shifts atoms by up to 0.05 Å, which is averaged out in the structure that is given."]}, "run_times": {"this_property": ["Our DFT code, r²SCAN single point with Bader charges (10 atoms, 432 k-points, spin-polarised): 45 s on 16 vCPUs (AMD EPYC)."]}}